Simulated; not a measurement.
{"formula": "Zn(NH3)CO3", "space_group": "Pna2_1", "property": "relaxed structure and formation energy", "method": {"name": "r²SCAN+rVV10", "program": "dft", "known_error": "On molecular and organic crystals with hydrogen in our tests, none with a Hubbard U, it put 14 formation energies 0.1 eV per atom below their measured enthalpies, and made volumes 5% too small, on average. Its competing phases and elements may have used any of our builds. Put on one zero, their energies agreed within 0.13 meV per atom in nine of ten, but about one magnetic run in fifty ended in another state."}, "notes": ["A learned potential took the relaxation's first steps, and DFT finished it. No distortion of lower symmetry was looked for, except any that an order of spins or orbitals brings, so the crystal may be unstable against one.", "The hull is built from a list of measured and predicted phases of these elements, in the same method. Most of those were relaxed by a learned potential and then loosely by DFT, which in a few left the potential's cell as it was.", "The formation energy leaves out zero-point energy, which matters with so much hydrogen, and in our tests those of compounds rich in N–H bonds lay 0.06 to 0.19 eV per atom below their measured enthalpies.", "A label such as O1 counts that element's sites, in the structure's order.", "The formation energy is relative to hcp Zn, graphite, O₂ molecules, N₂ molecules and H₂ molecules.", "Our list of phases has no other structure of this formula, so none was compared.", "The gap in r²SCAN+rVV10 is typically 20 to 30% too narrow, by our tests."], "values": {"formation_energy_eV_per_atom": -1.079, "energy_above_hull_meV_per_atom": 3, "cohesive_energy_eV_per_atom": 4.38, "band_gap_eV": 4.32, "gap_is_direct": true, "least_direct_gap_eV": 4.32, "density_g_per_cm3": 2.59, "volume_Å3_per_atom": 10.13, "magnetic_order": "none", "dimensions_of_bonding": 3, "is_polar": true, "nearest_neighbours_Å": {"N–H": 1.02, "C–O": 1.27, "Zn–O": 1.95}, "neighbours": {"Zn": "3 O (2 at 1.95 and 1 at 1.98 Å) and 1 N at 1.99 Å [ZnO₃N, with angles of 87 to 120°]", "C": "3 O (1 at 1.27 and 2 at 1.29 Å)", "O1, O2 and O3": "1 C at 1.27 to 1.29 Å and 1 Zn at 1.95 to 1.98 Å (C–O–Zn 115 to 122°)", "N": "3 H at 1.02 Å and 1 Zn at 1.99 Å", "H1, H2 and H3": "1 N at 1.02 Å, facing 1 O at 2.02 to 2.18 Å (N–H···O 128 to 166°)"}, "lowest_mixture_of_other_formulas": [{"formula": "NH4CH2O2N", "space_group": "Ibam", "share_of_atoms": 0.611, "formation_energy_eV_per_atom": -0.731, "structure_is_from": "the Materials Project"}, {"formula": "ZnCO3", "space_group": "R-3c", "share_of_atoms": 0.278, "formation_energy_eV_per_atom": -1.623, "structure_is_from": "the Materials Project"}, {"formula": "ZnO", "space_group": "P6_3mc", "share_of_atoms": 0.111, "formation_energy_eV_per_atom": -1.665, "structure_is_from": "the Materials Project"}], "energy_above_that_mixture_meV_per_atom": 3}, "structure": {"cell": {"a": 9.197, "b": 7.544, "c": 5.256}, "sites": [["Zn", "4a", 0.1426, 0.1825, 0], ["C", "4a", 0.122, 0.8616, 0.2578], ["O", "4a", 0.0148, 0.1065, 0.7241], ["O", "4a", 0.1606, 0.7188, 0.3731], ["O", "4a", 0.218, 0.9687, 0.1745], ["N", "4a", 0.0607, 0.3455, 0.2605], ["H", "4a", 0.0446, 0.6304, 0.7112], ["H", "4a", 0.0612, 0.2818, 0.4321], ["H", "4a", 0.11, 0.4654, 0.2861]], "relaxed_in": "r²SCAN+rVV10", "before_relaxation": {"source": "a calculated one from the Materials Project", "space_group": "Pna2_1", "cell": {"a": 9.354, "b": 7.494, "c": 5.324}, "sites": [["Zn", "4a", 0.1475, 0.175, 0], ["C", "4a", 0.1191, 0.8519, 0.2593], ["O", "4a", 0.0154, 0.1138, 0.7292], ["O", "4a", 0.1572, 0.712, 0.3833], ["O", "4a", 0.2139, 0.9533, 0.1633], ["N", "4a", 0.0639, 0.3345, 0.2595], ["H", "4a", 0.0379, 0.6411, 0.7001], ["H", "4a", 0.0596, 0.2669, 0.4263], ["H", "4a", 0.1118, 0.4545, 0.2936]]}}, "notes_on_the_results": {"notes": ["Through its 3 O and 1 N, Zn shares corners with 3 C. Through its 3 O, C shares corners with 3 Zn.", "The relaxed crystal is itself among the listed phases, one from the Materials Project, and the Materials Project or the COD lists a sample in its space group.", "No moments survive from a start with parallel spins.", "The band gap is direct, at Γ."]}, "run_times": {"relaxation_and_ground_state": ["The learned potential PET-MAD, first guess at the structure, which DFT may not use (36 atoms): 19 s on 4 vCPUs (AMD EPYC).", "r²SCAN+rVV10 single point, 2 runs (36 atoms): 11 s (24 k-points, spin-polarised) and 17 s (120 k-points) on 16 vCPUs (AMD EPYC).", "r²SCAN+rVV10 relaxation (36 atoms, 24 k-points, 10 steps): 25 s on 16 vCPUs (AMD EPYC).", "r²SCAN+rVV10 single point with band energies, 2 runs (36 atoms, 45 k-points): 8 s (bands at 4 k-points) and 17 s (bands at 54 k-points) on 16 vCPUs (AMD EPYC).", "Together these used 22 vCPU-minutes."]}}